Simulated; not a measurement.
{"formula": "Sr2CrPuO6", "space_group": "P-1", "property": "band gap", "method": {"name": "HSE06, without phonons or spin–orbit coupling", "program": "dft", "known_error": "We have no test on such magnets, and in our tests on four magnetic dioxides of actinides HSE06 missed the measured gap by 0.3 eV on average."}, "notes": ["Whether the gap is direct is judged in the zone of the magnetic cell, which is twice as large as the crystal's primitive cell and folds its bands.", "Excitations within a partly filled d shell can absorb light far below this gap.", "Spin–orbit coupling, which is left out, splits a partly filled f shell, and may change this gap markedly.", "The remaining notes are on the crystal's structure and ground state.", "A partly filled 5f shell has several states in r²SCAN, and a calculation can end in one that is up to 0.1 eV per atom above the lowest, with another gap and another ranking of the magnetic orders. An order of the 5f electrons can distort a crystal far more here than it really does: in our tests it strained a cubic one by 3.5%.", "r²SCAN puts the filled 5f levels of plutonium too high and the empty ones too low, so the real gap may be much wider than r²SCAN's, as it was by 1.5 to 2 eV in our tests of three dioxides.", "r²SCAN+U can choose the wrong magnetic order, or give one to a crystal that really has none."], "caution": "The crystal's structure or ground state is in some doubt; see the notes after the results.", "values": {"band_gap_eV": 2.52, "gap_type": "direct", "least_direct_gap_eV": 2.52, "band_gap_with_spin_orbit_eV": null, "sizes_of_the_largest_moments_within_atomic_spheres_μB": {"Pu": 2.85, "Cr": 2.43}}, "structure": {"cell": {"a": 5.673, "b": 5.687, "c": 5.739, "alpha": 119.19, "beta": 119.56, "gamma": 90.1}, "sites": [["Sr", "2i", 0.2474, 0.7579, 0.5021], ["Cr", "1a", 0, 0, 0], ["Pu", "1e", 0.5, 0.5, 0], ["O", "2i", 0.211, 0.311, 0.0372], ["O", "2i", 0.2178, 0.2171, 0.4808], ["O", "2i", 0.294, 0.8089, 0.0015]], "relaxed_in": "r²SCAN+U (U = 1 eV on Cr)", "starting_structure": "a calculated one from the Alexandria database"}, "ground_state": {"method": "r²SCAN+U", "program": "dft", "energy_above_hull_meV_per_atom": 5, "band_gap_eV": 1.17, "band_gap_with_spin_orbit_eV": 1.18, "magnetic_order": "antiferromagnetic"}, "notes_on_the_results": {"notes": ["HSE06 with spin–orbit coupling isn't set up here for magnets. The change that the coupling makes in r²SCAN+U would leave a gap of 2.53 eV, but what it does to this partly filled shell there needn't hold in HSE06.", "The remaining notes are on the crystal's structure and ground state.", "The crystal's relaxation began in space group C2/m with 10 atoms in the primitive cell, and didn't keep that symmetry.", "The ground state's moments on plutonium are the spins alone, without the orbital moments that spin–orbit coupling brings. The real moments on plutonium, and their order, may be quite different, or they may vanish."]}, "run_times": {"this_property": ["HSE06 single point with band energies, 2 runs (20 atoms, 24 k-points, bands at 5 k-points, spin-polarised): 8.9 to 11 min each on 16 vCPUs (Intel Xeon).", "PBEsol+U single point, 2 runs (20 atoms, 12 k-points, spin-polarised): 34 to 35 s each on 4 vCPUs (Intel Xeon).", "PBEsol+U search for the lowest filling of the orbitals (20 atoms, 12 k-points, spin-polarised, light settings): 5.0 min on 4 vCPUs (Intel Xeon).", "Together these used 5.8 vCPU-hours."]}}